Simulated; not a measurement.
{"formula": "SrCo2(HAsO4)(AsO4)(OH)·H2O", "space_group": "P2_1/c", "property": "magnetic ground state among collinear orders", "method": {"name": "r²SCAN+U (U = 2.3 eV on Co)", "program": "dft", "known_error": "On oxides and halides with a U in our tests, it told rightly whether a magnet has a net moment or is an antiferromagnet in 158 of 184, missed measured ordered moments by 0.3 μB on average, and gave an order to 10 of 11 that really have none. Its competing phases and elements may have used any of our builds. Put on one zero, their energies agreed within 0.13 meV per atom in nine of ten, but about one magnetic run in fifty ended in another state."}, "notes": ["The moments are spins alone, and a site's is that within a sphere whose radius is about 0.4 of its atom's shortest bond.", "A label such as Co1 counts that element's sites, in the structure's order.", "In our tests on oxides, the gap in r²SCAN with a U missed measured ones by 0.5 eV on average, and was about as often too wide as too narrow."], "caution": "Some of these results are doubtful; see the notes after them.", "structure": {"cell": {"a": 7.505, "b": 12.907, "c": 9.105, "beta": 114.16}, "sites": [["Sr", "4e", 0.4948, 0.1297, 0.2448], ["Co", "2a", 0, 0, 0], ["Co", "2c", 0, 0, 0.5], ["Co", "4e", 0.0084, 0.2492, 0.0042], ["H", "4e", 0.0619, 0.1249, 0.2919], ["H", "4e", 0.1768, 0.6285, 0.3868], ["H", "4e", 0.2604, 0.1275, 0.4626], ["H", "4e", 0.3896, 0.5855, 0.5988], ["As", "4e", 0.2826, 0.1184, 0.8212], ["As", "4e", 0.281, 0.6331, 0.8305], ["O", "4e", 0.0494, 0.6238, 0.388], ["O", "4e", 0.1152, 0.1243, 0.4157], ["O", "4e", 0.1176, 0.6232, 0.9161], ["O", "4e", 0.1786, 0.1227, 0.9539], ["O", "4e", 0.2314, 0.7416, 0.7147], ["O", "4e", 0.2456, 0.0082, 0.7148], ["O", "4e", 0.2581, 0.2268, 0.7149], ["O", "4e", 0.2682, 0.5314, 0.7064], ["O", "4e", 0.4701, 0.612, 0.5428], ["O", "4e", 0.4976, 0.1403, 0.5181]], "relaxed_in": "r²SCAN+U (U = 2.3 eV on Co)", "starting_structure": "a calculated one from the Materials Project"}, "values": {"magnetic_order": "antiferromagnetic", "kind_of_order_is_decided_in_this_method": false, "net_moment_μB_per_formula_unit": 0.0, "site_moments_μB": {"Co1": [2.59, -2.59], "Co2": [2.63, -2.63], "Co3": [2.61, -2.61], "O3": [0.04, -0.04], "O5": [0.03, -0.03], "O7": [0.03, -0.03], "O8": [0.03, -0.03]}, "list_of_orders": [{"order": "the ground state's order (spins opposed in all of the Co1–Co3 pairs at 3.22 Å, none of the Co2–Co3 pairs at 3.24 Å, none of the Co1–Co2 pairs at 4.55 Å and none at 7.01 Å)", "energy_meV_per_magnetic_atom": -3.3}, {"order": "spins opposed in all of the Co1–Co3 pairs at 3.22 Å, none of the Co2–Co3 pairs at 3.24 Å, none of the Co1–Co2 pairs at 4.55 Å and all at 7.01 Å", "energy_meV_per_magnetic_atom": -3.3}, {"order": "spins opposed in all of the Co1–Co3 pairs at 3.22 Å, none of the Co2–Co3 pairs at 3.24 Å, all of the Co1–Co2 pairs at 4.55 Å and none at 7.01 Å", "energy_meV_per_magnetic_atom": -3.1}, {"order": "parallel spins", "energy_meV_per_magnetic_atom": 0}]}, "ground_state": {"method": "r²SCAN+U", "program": "dft", "energy_above_hull_meV_per_atom": 0}, "notes_on_the_results": {"notes": ["By their coarse meshes of k-points, the list's energies can be several meV off.", "The magnetic order is undecided, since the lowest states are too close to rank with confidence. One of them has a net moment of 3.0 μB per formula unit, and the values are for another. Spins are opposed in all of the Co1–Co3 pairs at 3.22 Å and in none of the Co2–Co3 pairs at 3.24 Å.", "This is the lowest state found from 56 collinear starts. The list's distances and energies, per Co, are from rougher runs with fewer k-points, on the structure relaxed from parallel spins. With the full k-points, and relaxed only where that promised a gain, this state lies 3.3 meV per Co below parallel spins. Relaxing this order promised next to no gain, so its structure is the one to which the parallel start relaxed. The list leaves out further states, from −3.1 up.", "The electrons with a U may settle in several states, and this is the lowest that a search found in this cell."]}}